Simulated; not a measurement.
{"formula": "MgV2O6", "space_group": "Amm2", "property": "surface energy and band edges", "of": {"face": "(0 0 1)", "terminations": ["O, with V at 1.63 Å beneath it as cut", "O, with MgV at 1.56 Å beneath it as cut"]}, "method": {"name": "r²SCAN on a slab", "program": "dft"}, "notes": ["The cut breaks 3.6 Mg–O (1.97 Å) bonds per nm², for the two new faces together.", "The slab's two sides differ, so its energy and stress are their means, and any pair of numbers is in the order of the terminations.", "The slab is bare and stoichiometric. A learned potential (PET-OMat) chose its cut.", "The remaining notes are on the crystal's structure and ground state.", "In our tests on thirteen oxides of pentavalent V, the gap in r²SCAN was from 13% narrower than the measured one to 30% wider, and more often wider."], "caution": "Some of these results are doubtful; see the notes after them.", "values": {"mean_surface_energy_J_per_m2": null, "ionisation_energy_eV": null, "electron_affinity_eV": null}, "structure": {"cell": {"a": 5.134, "b": 5.42, "c": 9.587}, "sites": [["Mg", "2a", 0, 0, 0], ["V", "2a", 0, 0, 0.3756], ["V", "2b", 0.5, 0, 0.4986], ["O", "2a", 0, 0, 0.205], ["O", "2b", 0.5, 0, 0.6624], ["O", "8f", 0.2426, 0.2228, 0.44]], "relaxed_in": "r²SCAN", "starting_structure": "a calculated one from the Materials Project", "slab": {"atoms": 45, "thickness_A": 24.0, "surface_cell": {"a": 5.13, "b": 5.42, "gamma": 90.0}}}, "ground_state": {"method": "r²SCAN", "program": "dft", "energy_above_hull_meV_per_atom": 81, "magnetic_order": "none"}, "notes_on_the_results": {"notes": ["As cut, the slab has an electric field inside, from a polar cut or from charge that passes between its sides, and it wasn't relaxed. Another termination of this face needn't have one. Such a field tilts a slab's levels, and makes its energy depend on its thickness. So its figures are unreliable, and none is given as a value.", "The remaining notes are on the crystal's structure and ground state.", "The crystal lies 81 meV per atom above another structure of this formula, one built by analogy with a form of NiV₂O₆, in space group C2/c.", "Another structure of this formula, a measured one (COD 1522587) in space group C2/m, lies 68 meV per atom below the crystal."], "on_the_method": {"known_error": "None applies, since it gives no value."}}, "run_times": {"this_property": ["The learned potential PET-OMat, first guess at the structure, which DFT may not use (9 atoms): 10 s on 4 vCPUs (AMD EPYC).", "The learned potential PET-OMat, screening and relaxations of candidate slabs, 5 runs (at most 128 atoms): from 1.7 min (1 face) to 8.0 min (13 faces) on 16 vCPUs, summing to 17 min.", "r²SCAN single point, 12 runs: from 28 s (54 atoms, 12 k-points, cell with vacuum) to 7.3 min (90 atoms, 64 k-points, cell with vacuum) on 16 vCPUs (Intel Xeon), summing to 22 min.", "r²SCAN single point, 6 runs: from 12 s (9 atoms, 96 k-points) to 50 s (54 atoms, 6 k-points, cell with vacuum) on 4 vCPUs (Intel Xeon), summing to 2.0 min.", "r²SCAN relaxation in a fixed cell, 2 runs (6 k-points, cell with vacuum, 9 steps): 45 s (54 atoms) and 54 s (72 atoms) on 16 vCPUs (Intel Xeon).", "r²SCAN single point with band energies (72 atoms, 12 k-points, bands at 18 k-points, cell with vacuum): 68 s on 16 vCPUs (Intel Xeon).", "r²SCAN single point with band energies, 2 runs (9 atoms, bands at 1 k-point): 8 s (64 k-points) and 9 s (90 k-points) on 4 vCPUs (Intel Xeon).", "HSE06 single point with band energies (9 atoms, 90 k-points, bands at 4 k-points): 19 s on 16 vCPUs (Intel Xeon).", "HSE06 single point (54 atoms, 6 k-points, cell with vacuum): 2.1 min on 16 vCPUs (Intel Xeon).", "Together these used 12 vCPU-hours.", "These runs were for 5 cuts of its faces together."]}}